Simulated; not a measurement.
{"formula": "Ra4Fe2S4I5", "space_group": "I4/m", "property": "relaxed structure and formation energy", "method": {"name": "r²SCAN+rVV10", "program": "our DFT code", "known_error": "On compounds with a large volume per atom in our tests, it missed measured formation enthalpies by 0.06 eV per atom and volumes by 1.7% on average."}, "notes": ["DFT took every step of the relaxation. No distortion of lower symmetry was looked for, except any that an order of spins or orbitals brings, so the crystal may be unstable against one.", "The values with spin–orbit coupling rest on a further run, with no atom moved and the spins started along c. All the others leave it out. In our tests on six compounds, our DFT code and VASP differed by 0.01 eV per atom on average in the coupling's effect on the formation energy.", "The hull is built from a list of measured and predicted phases of these elements, in the same method. Most of those were relaxed by a learned potential and then loosely by DFT, which in a few left the potential's cell as it was.", "In our tests the cohesive energies of 22 transition metals missed by 0.4 eV per atom on average, and a compound carries its elements' errors in proportion.", "A label such as I1 counts that element's sites, in the structure's order.", "Our list of phases has no other structure of this formula, so none was compared.", "Nearly all the compounds of Ra from which the hull is built are copies of like elements' compounds, so a missing competing phase is likelier than usual.", "Radium has no stable isotope, so this crystal is radioactive.", "Its gap is called direct or indirect in the zone of the magnetic cell, which is twice as large as the crystal's primitive cell and folds its bands.", "Without a U, the gap in r²SCAN+rVV10 of a compound with moments on an open d shell can be several times too narrow.", "r²SCAN+rVV10 can choose the wrong magnetic order, or give one to a crystal that really has none."], "caution": "Some of these results are doubtful; see the notes after them.", "values": {"formation_energy_eV_per_atom": -1.75, "energy_above_hull_meV_per_atom": 0, "cohesive_energy_eV_per_atom": 4.16, "band_gap_eV": 1.36, "gap_is_direct": false, "least_direct_gap_eV": 1.41, "density_g_per_cm3": 5.73, "volume_Å3_per_atom": 34.36, "magnetic_order": "antiferromagnetic", "kind_of_order_is_decided_in_this_method": false, "net_moment_μB_per_formula_unit": 0.0, "formation_energy_with_spin_orbit_eV_per_atom": -1.739, "band_gap_with_spin_orbit_eV": 1.36, "dimensions_of_bonding": 3, "is_polar": false, "nearest_neighbours_Å": {"Fe–S": 2.27, "Ra–S": 3.28, "Ra–I": 3.62}, "neighbours": {"Ra": "3 S (1 at 3.28 and 2 at 3.35 Å) and 6 I at 3.62 to 3.79 Å", "Fe": "4 S at 2.27 Å and 2 Fe at 2.58 Å [FeS₄ tetrahedron]", "S": "2 Fe at 2.27 Å (70° apart) and 3 Ra (1 at 3.28 and 2 at 3.35 Å)", "I1": "4 Ra at 3.62 Å", "I2": "5 Ra (2 at 3.69, 1 at 3.74 and 2 at 3.79 Å)"}, "shortest_distances_of_other_pairs_Å": {"Ra–Fe": 3.86}, "lowest_mixture_of_other_formulas": [{"formula": "RaI2", "space_group": "Pnma", "share_of_atoms": 0.5, "formation_energy_eV_per_atom": -2.064, "structure_is_by_analogy": true}, {"formula": "Ra7Fe6S14", "space_group": "C2/c", "share_of_atoms": 0.225, "formation_energy_eV_per_atom": -1.555, "structure_is_by_analogy": true}, {"formula": "RaFe2S4", "space_group": "I4/m", "share_of_atoms": 0.175, "formation_energy_eV_per_atom": -1.166, "structure_is_by_analogy": true}, {"formula": "RaFe2S3", "space_group": "Cmcm", "share_of_atoms": 0.1, "formation_energy_eV_per_atom": -1.228, "structure_is_by_analogy": true}], "energy_above_that_mixture_meV_per_atom": -41}, "structure": {"cell": {"a": 14.123, "c": 5.169}, "sites": [["Ra", "8h", 0.0599, 0.2492, 0], ["Fe", "4d", 0, 0.5, 0.25], ["S", "8h", 0.1018, 0.5839, 0], ["I", "2a", 0, 0, 0], ["I", "8h", 0.2961, 0.3691, 0]], "relaxed_in": "r²SCAN+rVV10", "before_relaxation": {"source": "a guess, made by putting other elements into another crystal's structure, with its cell estimated from like compounds, by learned potentials and a fit to DFT's volumes", "space_group": "I4/m", "cell": {"a": 14.288, "c": 5.186}, "sites": [["Ra", "8h", 0.0591, 0.2492, 0], ["Fe", "4d", 0, 0.5, 0.25], ["S", "8h", 0.1046, 0.5893, 0], ["I", "2a", 0, 0, 0], ["I", "8h", 0.2982, 0.3684, 0]]}}, "notes_on_the_results": {"notes": ["One compound that might be among its lowest competing phases, Ra₆Fe₂₅S₂₇ (structure by analogy, space group Pm-3m, with 58 atoms in its primitive cell), went uncalculated, so the energy above the hull may be too low.", "Through its 3 S and 6 I, Ra shares faces with 4 Ra, edges with 6 Ra and 2 Fe, and corners with 5 Ra and 2 Fe. Through its 4 S, Fe shares edges with 4 Ra and 2 Fe, and corners with 4 Ra.", "The formation energy is relative to bcc Ra, ferromagnetic bcc Fe, orthorhombic S₈ and solid I₂.", "The relaxed crystal is itself among the listed phases, one built by analogy with a form of Ba₄Fe₂S₄I₅.", "The magnetic order is undecided, since the states that were compared may fill their orbitals differently.", "In its magnetic order, a distortion strains the crystal by up to 0.8% and shifts atoms by up to 0.04 Å, which is averaged out in the structure that is given. Before that averaging, Fe has 4 S (2 at 2.25 and 2 at 2.29 Å)."]}, "run_times": {"relaxation_and_ground_state": ["Our DFT code, r²SCAN+rVV10 single point (15 atoms, 24 k-points, spin-polarised): 2.9 min on 4 vCPUs (Intel Xeon).", "Our DFT code, r²SCAN+rVV10 single point, 19 runs: from 25 s (15 atoms, 81 k-points, light settings) to 8.3 min (30 atoms, 48 k-points, spin-polarised, light settings) on 16 vCPUs (Intel Xeon), summing to 57 min.", "Our DFT code, r²SCAN+rVV10 relaxation, 6 runs: from 70 s (15 atoms, 81 k-points, 7 steps) to 10 min (30 atoms, 20 k-points, spin-polarised, 5 steps) on 16 vCPUs, summing to 33 min.", "Our DFT code, r²SCAN+rVV10 single point with band energies, 4 runs (30 atoms, spin-polarised): from 3.3 min (8 k-points, bands at 12 k-points) to 22 min (48 k-points, bands at 68 k-points) on 16 vCPUs, summing to 39 min.", "Our DFT code, r²SCAN+rVV10+SOC single point with band energies (30 atoms, 8 k-points, bands at 12 k-points): 25 min on 16 vCPUs (Intel Xeon).", "Together these used 41 vCPU-hours."]}}